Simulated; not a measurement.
{"formula": "Sr3Cu2Sc2O5Se2", "space_group": "I4/mmm", "property": "relaxed structure and formation energy", "method": {"name": "r²SCAN", "program": "dft", "known_error": "On oxides and halides in our tests, it missed measured formation enthalpies by 0.07 eV per atom and volumes by 1% on average. Its competing phases and elements may have used any of our builds. Put on one zero, their energies agreed within 0.13 meV per atom in nine of ten, but about one magnetic run in fifty ended in another state."}, "notes": ["The hull is built from a list of measured and predicted phases of these elements, in the same method. Most of those were relaxed by a learned potential and then loosely by DFT, which in a few left the potential's cell as it was.", "In our tests the cohesive energies of 22 transition metals missed by 0.4 eV per atom on average, and a compound carries its elements' errors in proportion.", "A label such as Sr1 counts that element's sites, in the structure's order.", "Our list of phases has no other structure of this formula, so none was compared.", "r²SCAN binds monovalent Cu in oxides too weakly against divalent Cu and the metal, by about 0.1 eV for each Cu atom in our test against measurement. So it makes Cu₂O unstable against CuO and Cu, though the real one is stable.", "r²SCAN puts Cu's and Ag's filled d levels too high, so such a compound's gap is typically 0.8 to 1.5 eV too narrow, and can close."], "caution": "Some of these results are doubtful; see the notes after them.", "values": {"formation_energy_eV_per_atom": -2.629, "energy_above_hull_meV_per_atom": 9, "cohesive_energy_eV_per_atom": 5.52, "band_gap_eV": 2.01, "gap_is_direct": true, "least_direct_gap_eV": 2.01, "density_g_per_cm3": 5.31, "volume_Å3_per_atom": 16.02, "magnetic_order": "none", "dimensions_of_bonding": 3, "is_polar": false, "nearest_neighbours_Å": {"Sc–O": 1.97, "Cu–Se": 2.51, "Sr–O": 2.54}, "neighbours": {"Sr1": "12 O (4 at 2.90 and 8 at 3.03 Å) [SrO₁₂ cuboctahedron]", "Sr2": "4 O at 2.54 Å and 4 Se at 3.26 Å", "Cu": "4 Se at 2.51 Å and 4 Cu at 2.90 Å [CuSe₄ tetrahedron]", "Sc": "5 O (1 at 1.97 and 4 at 2.07 Å) and 1 Se at 3.25 Å [ScO₅Se octahedron, uneven bonds, angles 83 to 97°]", "O1": "2 Sc at 1.97 Å (180° apart) and 4 Sr at 2.90 Å", "O2": "2 Sc at 2.07 Å (166° apart) and 4 Sr (2 at 2.54 and 2 at 3.03 Å)", "Se": "4 Cu at 2.51 Å, 1 Sc at 3.25 Å and 4 Sr at 3.26 Å"}, "shortest_distances_of_other_pairs_Å": {"Sr–Sc": 3.39, "Sr–Cu": 3.58, "Sr–Sr": 3.73, "Sc–Sc": 3.94}, "lowest_mixture_of_other_formulas": [{"formula": "SrSc2O4", "space_group": "Pnma", "share_of_atoms": 0.5, "formation_energy_eV_per_atom": -3.647, "structure_is_from": "the Materials Project"}, {"formula": "Sr2Cu3O2Se2", "space_group": "I4/mmm", "share_of_atoms": 0.321, "formation_energy_eV_per_atom": -1.478, "structure_is_from": "Alexandria"}, {"formula": "SrSe", "space_group": "Fm-3m", "share_of_atoms": 0.143, "formation_energy_eV_per_atom": -2.376, "structure_is_from": "the Materials Project"}, {"formula": "Cu", "share_of_atoms": 0.036}], "energy_above_that_mixture_meV_per_atom": 9}, "measured": ["Measured: band gap 2.9 eV."], "structure": {"cell": {"a": 4.1, "c": 26.681}, "sites": [["Sr", "2a", 0, 0, 0], ["Sr", "4e", 0, 0, 0.1399], ["Cu", "4d", 0, 0.5, 0.25], ["Sc", "4e", 0, 0, 0.4261], ["O", "2b", 0, 0, 0.5], ["O", "8g", 0, 0.5, 0.0834], ["Se", "4e", 0, 0, 0.3045]], "relaxed_in": "r²SCAN", "before_relaxation": {"source": "a calculated one from the Open Quantum Materials Database", "space_group": "I4/mmm", "cell": {"a": 4.113, "c": 26.448}, "sites": [["Sr", "2a", 0, 0, 0], ["Sr", "4e", 0, 0, 0.1412], ["Cu", "4d", 0, 0.5, 0.25], ["Sc", "4e", 0, 0, 0.4252], ["O", "2b", 0, 0, 0.5], ["O", "8g", 0, 0.5, 0.0843], ["Se", "4e", 0, 0, 0.3048]]}}, "notes_on_the_results": {"notes": ["A learned potential took the relaxation's first steps, and DFT finished it. Its relaxation looked for no distortion of lower symmetry, except any that an order of spins or orbitals brings. A separate calculation of its harmonic phonons, in the same method, gave an imaginary mode. That may mean that the crystal would distort at 0 K. These values are for the structure as given.", "Through its 12 O, Sr1 shares faces with 6 Sr and 8 Sc, and corners with 12 Sr. Through its 4 O and 4 Se, Sr2 shares faces with 5 Sr and 4 Sc, edges with 4 Cu, and corners with 8 Sr and 8 Cu. Through its 4 Se, Cu shares edges with 4 Sr and 4 Cu, and corners with 8 Sr, 4 Cu (Cu–Se–Cu 109°) and 4 Sc. Through its 5 O and 1 Se, Sc shares faces with 8 Sr, and corners with 4 Cu and 5 Sc (Sc–O–Sc 166 to 180°).", "The formation energy is relative to fcc Sr (ferromagnetic in r²SCAN, unlike the real metal; the moments lower that metal by about 8 meV per Sr atom), fcc Cu, hcp Sc (ferromagnetic in r²SCAN, unlike the real metal; the moments lower that metal by about 40 meV per Sc atom), O₂ molecules and trigonal Se.", "No moments survive from a start with parallel spins.", "The band gap is direct, at Γ."]}, "run_times": {"relaxation_and_ground_state": ["The learned potential PET-MAD, first guess at the structure, which DFT may not use (14 atoms): 13 s on 4 vCPUs (AMD EPYC).", "r²SCAN single point, 2 runs (14 atoms): 14 s (243 k-points) and 18 s (49 k-points, spin-polarised) on 4 vCPUs (AMD EPYC).", "r²SCAN relaxation (14 atoms, 49 k-points, 5 steps): 18 s on 4 vCPUs (AMD EPYC).", "r²SCAN single point with band energies, 2 runs (14 atoms, 49 k-points): 8 s (bands at 3 k-points) and 18 s (bands at 44 k-points) on 4 vCPUs (AMD EPYC).", "Together these used 5.9 vCPU-minutes."]}}